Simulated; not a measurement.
{"formula": "K2Ca(SO4)2", "space_group": "R-3m", "property": "Bader charges", "method": {"name": "r²SCAN, with Bader's analysis of the density", "program": "our DFT code", "known_error": "In our tests on over 100 crystals, our DFT code's and VASP's mean charges of an element differed by 0.01 e in the median, and by about 0.3 e at most, in perchlorates, where our DFT code's match a calculation with all the electrons."}, "notes": ["A Bader charge is not an oxidation state: in a salt it's usually smaller, and in an alloy it also counts how the atoms share the space.", "Our own script averages the atoms' charges, and gives any maximum of the density on a bond between two like atoms of a non-metal or metalloid to those atoms.", "The remaining notes are on the crystal's structure and ground state.", "The gap in r²SCAN is typically 20 to 30% too narrow, by our tests."], "structure": {"cell": {"a": 5.382, "c": 20.473}, "sites": [["K", "6c", 0, 0, 0.199], ["Ca", "3a", 0, 0, 0], ["S", "6c", 0, 0, 0.3971], ["O", "6c", 0, 0, 0.3254], ["O", "18h", 0.1505, 0.8495, 0.5786]], "relaxed_in": "r²SCAN", "starting_structure": "a calculated one, made by putting other elements into a structure from the Materials Project or the Crystallography Open Database and relaxing it with the learned potential PET-OMat"}, "values": {"mean_charges_e": {"K": 0.88, "Ca": 1.71, "S": 4.08, "O": -1.45}, "mean_basin_volumes_Å3": {"K": 17.2, "Ca": 12.6, "S": 3.4, "O": 14.7}}, "ground_state": {"method": "r²SCAN", "program": "our DFT code", "energy_above_hull_meV_per_atom": 4, "magnetic_order": "none"}, "run_times": {"this_property": ["Our DFT code, r²SCAN single point with Bader charges (13 atoms, 245 k-points): 16 s on 4 vCPUs (AMD EPYC)."]}}